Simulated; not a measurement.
{"series": "A free film of body-centred tetragonal (P4₂/mnm) GaN with (100) faces, 6 layers of cations thick, in a 2×1 cell, at its crystal's own lattice, with both faces ended alike", "what_changes": "the ending", "about": "These values are gathered from the members' own records, and the series may have further members that aren't given here. A pair of members is compared in the methods that have both. The methods disagree on it if two put it in opposite orders, each by more than any stated margin, and it's otherwise too close to tell if one is within that margin. Signs are counted likewise. A percentage is null where the mean size is within the margin. Agreement between methods doesn't show that they're right.", "quantities": [{"quantity": "the mean surface energy of its two faces, against free H2O at 0 K, in J/m²", "methods_and_checks": ["Single points, in VASP unless another code is named, on r²SCAN+rVV10 structures that the learned potential PET-MAD searched, at 0 K with static nuclei. One-shot HSE06 is HSE06's energy and levels on r²SCAN+rVV10's orbitals, without self-consistency. r²SCAN+rVV10's adsorption energies of water, with no vibrations, against 10 heats measured on oxides' powders: 39% off on average (our mark is 25%), and 10 are too large in size; the changes between them are 59% off (mark 50%), and 26 of 33 go the right way. This missed our marks. r²SCAN+rVV10's adsorption energies of water and ammonia, with no vibrations, against 6 from thermal desorption off single faces of TiO2 and MgO: 24% off on average (our mark is 25%), and 5 are too large in size; the changes between them are 40% off (mark 50%), and 6 of 6 go the right way. This met our marks. r²SCAN+rVV10's surface energies with water, against 7 measured on powders: 62% off on average (our mark is 25%), and 0 are too large in size; the changes between them are 92% off (mark 50%), and 13 of 17 go the right way. This missed our marks. A search with twice the effort, from another seed, found a lower form, by over 0.02 J/m², in 3 of 34 films with an ending or moved ions that keep their phase. The largest gain was 0.09 J/m², or 8% of their mean surface energy. The records give the forms so found, but a film with no such start may have missed as much."], "members": [{"member": "2 × (H2O taken up) on each face", "note": "It lies on another cut of the crystal than the one that breaks the fewest bonds, on which it ended higher or left its phase. Its cut leaves part of a rumpled layer on each face, so each of its layers here joins parts of two. Like films may lie on either cut, and a difference between them can be mainly due to that. The bare film that its change counts from lies on another cut of the crystal, so that change includes rearranging the film from one cut to the other.", "r²SCAN+rVV10": -0.557, "r²SCAN": -0.652, "PBEsol": -0.584, "LDA": -0.715, "one-shot HSE06": -0.534}, {"member": "4 × (H2O taken up) on each face", "r²SCAN+rVV10": -1.5, "r²SCAN": -1.435, "PBEsol": -1.268, "LDA": -1.8, "one-shot HSE06": -1.116}], "agreement": {"margin": 0.02, "all methods": {"on_each_member's_sign": {"agree": 2, "disagree": 0}, "on_each_pair's_order": {"agree": 1, "disagree": 0}}, "r²SCAN against r²SCAN+rVV10": {"on_each_member's_sign": {"agree": 2, "disagree": 0}, "on_each_pair's_order": {"agree": 1, "disagree": 0}, "mean_difference": -0.015, "mean_absolute_difference_as_percent_of_the_mean_size": 7.8, "mean_absolute_difference_in_changes_between_members_as_percent_of_their_mean_size": 17.0}, "PBEsol against r²SCAN+rVV10": {"on_each_member's_sign": {"agree": 2, "disagree": 0}, "on_each_pair's_order": {"agree": 1, "disagree": 0}, "mean_difference": 0.103, "mean_absolute_difference_as_percent_of_the_mean_size": 12.6, "mean_absolute_difference_in_changes_between_members_as_percent_of_their_mean_size": 27.5}, "LDA against r²SCAN+rVV10": {"on_each_member's_sign": {"agree": 2, "disagree": 0}, "on_each_pair's_order": {"agree": 1, "disagree": 0}, "mean_difference": -0.229, "mean_absolute_difference_as_percent_of_the_mean_size": 22.3, "mean_absolute_difference_in_changes_between_members_as_percent_of_their_mean_size": 15.1}, "one-shot HSE06 against r²SCAN+rVV10": {"on_each_member's_sign": {"agree": 2, "disagree": 0}, "on_each_pair's_order": {"agree": 1, "disagree": 0}, "mean_difference": 0.203, "mean_absolute_difference_as_percent_of_the_mean_size": 19.8, "mean_absolute_difference_in_changes_between_members_as_percent_of_their_mean_size": 38.3}}}, {"quantity": "the film's energy over the compound's usual crystal, against free H2O at 0 K, in meV per cation", "methods_and_checks": ["Single points, in VASP unless another code is named, on r²SCAN+rVV10 structures that the learned potential PET-MAD searched, at 0 K with static nuclei. One-shot HSE06 is HSE06's energy and levels on r²SCAN+rVV10's orbitals, without self-consistency. r²SCAN+rVV10's adsorption energies of water, with no vibrations, against 10 heats measured on oxides' powders: 39% off on average (our mark is 25%), and 10 are too large in size; the changes between them are 59% off (mark 50%), and 26 of 33 go the right way. This missed our marks. r²SCAN+rVV10's adsorption energies of water and ammonia, with no vibrations, against 6 from thermal desorption off single faces of TiO2 and MgO: 24% off on average (our mark is 25%), and 5 are too large in size; the changes between them are 40% off (mark 50%), and 6 of 6 go the right way. This met our marks. r²SCAN+rVV10's surface energies with water, against 7 measured on powders: 62% off on average (our mark is 25%), and 0 are too large in size; the changes between them are 92% off (mark 50%), and 13 of 17 go the right way. This missed our marks. A search with twice the effort, from another seed, found a lower form, by over 0.02 J/m², in 3 of 34 films with an ending or moved ions that keep their phase. The largest gain was 0.09 J/m², or 8% of their mean surface energy. The records give the forms so found, but a film with no such start may have missed as much."], "members": [{"member": "2 × (H2O taken up) on each face", "note": "It lies on another cut of the crystal than the one that breaks the fewest bonds, on which it ended higher or left its phase. Its cut leaves part of a rumpled layer on each face, so each of its layers here joins parts of two. Like films may lie on either cut, and a difference between them can be mainly due to that. The bare film that its change counts from lies on another cut of the crystal, so that change includes rearranging the film from one cut to the other.", "r²SCAN+rVV10": 24.8, "r²SCAN": -5.5, "PBEsol": 8.2, "LDA": -4.8, "one-shot HSE06": 7.2}, {"member": "4 × (H2O taken up) on each face", "r²SCAN+rVV10": -146.1, "r²SCAN": -147.4, "PBEsol": -115.8, "LDA": -201.5, "one-shot HSE06": -98.3}], "agreement": {"margin": 3.0, "all methods": {"on_each_member's_sign": {"agree": 1, "disagree": 1}, "on_each_pair's_order": {"agree": 1, "disagree": 0}}, "r²SCAN against r²SCAN+rVV10": {"on_each_member's_sign": {"agree": 1, "disagree": 1}, "on_each_pair's_order": {"agree": 1, "disagree": 0}, "mean_difference": -15.8, "mean_absolute_difference_as_percent_of_the_mean_size": 18.5, "mean_absolute_difference_in_changes_between_members_as_percent_of_their_mean_size": 17.0}, "PBEsol against r²SCAN+rVV10": {"on_each_member's_sign": {"agree": 2, "disagree": 0}, "on_each_pair's_order": {"agree": 1, "disagree": 0}, "mean_difference": 6.85, "mean_absolute_difference_as_percent_of_the_mean_size": 27.4, "mean_absolute_difference_in_changes_between_members_as_percent_of_their_mean_size": 27.4}, "LDA against r²SCAN+rVV10": {"on_each_member's_sign": {"agree": 1, "disagree": 1}, "on_each_pair's_order": {"agree": 1, "disagree": 0}, "mean_difference": -42.5, "mean_absolute_difference_as_percent_of_the_mean_size": 49.7, "mean_absolute_difference_in_changes_between_members_as_percent_of_their_mean_size": 15.1}, "one-shot HSE06 against r²SCAN+rVV10": {"on_each_member's_sign": {"agree": 2, "disagree": 0}, "on_each_pair's_order": {"agree": 1, "disagree": 0}, "mean_difference": 15.1, "mean_absolute_difference_as_percent_of_the_mean_size": 38.3, "mean_absolute_difference_in_changes_between_members_as_percent_of_their_mean_size": 38.3}}}, {"quantity": "the film's gap, in eV", "methods_and_checks": ["Single points, in VASP unless another code is named, on r²SCAN+rVV10 structures that the learned potential PET-MAD searched, at 0 K with static nuclei. One-shot HSE06 is HSE06's energy and levels on r²SCAN+rVV10's orbitals, without self-consistency. The crystals' ionisation energies in HSE06, one-shot or self-consistent, against 9 from photoemission on oxides and GaN: 7% off on average (our mark is 10%), and 3 are too large in size; the changes between them are 71% off (mark 50%), and 24 of 27 go the right way. This missed our marks. A search with twice the effort, from another seed, found a lower form, by over 0.02 J/m², in 3 of 34 films with an ending or moved ions that keep their phase. The largest gain was 0.09 J/m², or 8% of their mean surface energy. The records give the forms so found, but a film with no such start may have missed as much. With hydrogen on the faces, the levels depend on which of several nearly tied arrangements is lowest. In 33 of our first 94 watered films with several forms, those within 0.1 eV of each other differed by over 0.5 eV in the vacuum's step, and by up to 1.9 eV, or 30% of an ionisation energy. One-shot gaps are wider than self-consistent ones by 10% in TiO2, 32% in CeO2, and within 5% of them in our other compounds that had both."], "members": [{"member": "2 × (H2O taken up) on each face", "note": "It lies on another cut of the crystal than the one that breaks the fewest bonds, on which it ended higher or left its phase. Its cut leaves part of a rumpled layer on each face, so each of its layers here joins parts of two. Like films may lie on either cut, and a difference between them can be mainly due to that. The bare film that its change counts from lies on another cut of the crystal, so that change includes rearranging the film from one cut to the other.", "r²SCAN+rVV10": 2.47, "one-shot HSE06": 3.32}, {"member": "4 × (H2O taken up) on each face", "r²SCAN+rVV10": 2.35, "one-shot HSE06": 3.21}, {"member": "2 × (HF taken up) on each face", "r²SCAN+rVV10": 2.57, "one-shot HSE06": 3.45}], "agreement": {"margin": 0.05, "one-shot HSE06 against r²SCAN+rVV10": {"on_each_member's_sign": {"agree": 3, "disagree": 0}, "on_each_pair's_order": {"agree": 3, "disagree": 0}, "mean_difference": 0.863, "mean_absolute_difference_as_percent_of_the_mean_size": 35.0, "mean_absolute_difference_in_changes_between_members_as_percent_of_their_mean_size": 13.6}}}, {"quantity": "the crystal's ionisation energy through the film's faces, as their mean, in eV", "methods_and_checks": ["Single points, in VASP unless another code is named, on r²SCAN+rVV10 structures that the learned potential PET-MAD searched, at 0 K with static nuclei. One-shot HSE06 is HSE06's energy and levels on r²SCAN+rVV10's orbitals, without self-consistency. The crystals' ionisation energies in HSE06, one-shot or self-consistent, against 9 from photoemission on oxides and GaN: 7% off on average (our mark is 10%), and 3 are too large in size; the changes between them are 71% off (mark 50%), and 24 of 27 go the right way. This missed our marks. A search with twice the effort, from another seed, found a lower form, by over 0.02 J/m², in 3 of 34 films with an ending or moved ions that keep their phase. The largest gain was 0.09 J/m², or 8% of their mean surface energy. The records give the forms so found, but a film with no such start may have missed as much. With hydrogen on the faces, the levels depend on which of several nearly tied arrangements is lowest. In 33 of our first 94 watered films with several forms, those within 0.1 eV of each other differed by over 0.5 eV in the vacuum's step, and by up to 1.9 eV, or 30% of an ionisation energy. One-shot gaps are wider than self-consistent ones by 10% in TiO2, 32% in CeO2, and within 5% of them in our other compounds that had both."], "members": [{"member": "2 × (H2O taken up) on each face", "note": "It lies on another cut of the crystal than the one that breaks the fewest bonds, on which it ended higher or left its phase. Its cut leaves part of a rumpled layer on each face, so each of its layers here joins parts of two. Like films may lie on either cut, and a difference between them can be mainly due to that. The bare film that its change counts from lies on another cut of the crystal, so that change includes rearranging the film from one cut to the other.", "r²SCAN+rVV10": 5.34, "one-shot HSE06": 5.88}, {"member": "4 × (H2O taken up) on each face", "r²SCAN+rVV10": 4.42, "one-shot HSE06": 4.96}, {"member": "2 × (HF taken up) on each face", "r²SCAN+rVV10": 8.09, "one-shot HSE06": 8.63}], "agreement": {"margin": 0.05, "one-shot HSE06 against r²SCAN+rVV10": {"on_each_member's_sign": {"agree": 3, "disagree": 0}, "on_each_pair's_order": {"agree": 3, "disagree": 0}, "mean_difference": 0.54, "mean_absolute_difference_as_percent_of_the_mean_size": 9.1, "mean_absolute_difference_in_changes_between_members_as_percent_of_their_mean_size": 0.0}}}, {"quantity": "the energy of the change from the bare film, against free H2O at 0 K, in eV for each (H2O taken up)", "methods_and_checks": ["Single points, in VASP unless another code is named, on r²SCAN+rVV10 structures that the learned potential PET-MAD searched, at 0 K with static nuclei. One-shot HSE06 is HSE06's energy and levels on r²SCAN+rVV10's orbitals, without self-consistency. r²SCAN+rVV10's adsorption energies of water, with no vibrations, against 10 heats measured on oxides' powders: 39% off on average (our mark is 25%), and 10 are too large in size; the changes between them are 59% off (mark 50%), and 26 of 33 go the right way. This missed our marks. r²SCAN+rVV10's adsorption energies of water and ammonia, with no vibrations, against 6 from thermal desorption off single faces of TiO2 and MgO: 24% off on average (our mark is 25%), and 5 are too large in size; the changes between them are 40% off (mark 50%), and 6 of 6 go the right way. This met our marks. r²SCAN+rVV10's surface energies with water, against 7 measured on powders: 62% off on average (our mark is 25%), and 0 are too large in size; the changes between them are 92% off (mark 50%), and 13 of 17 go the right way. This missed our marks. A search with twice the effort, from another seed, found a lower form, by over 0.02 J/m², in 3 of 34 films with an ending or moved ions that keep their phase. The largest gain was 0.09 J/m², or 8% of their mean surface energy. The records give the forms so found, but a film with no such start may have missed as much."], "members": [{"member": "2 × (H2O taken up) on each face", "note": "It lies on another cut of the crystal than the one that breaks the fewest bonds, on which it ended higher or left its phase. Its cut leaves part of a rumpled layer on each face, so each of its layers here joins parts of two. Like films may lie on either cut, and a difference between them can be mainly due to that. The bare film that its change counts from lies on another cut of the crystal, so that change includes rearranging the film from one cut to the other.", "r²SCAN+rVV10": -2.228, "r²SCAN": -2.119, "PBEsol": -1.953, "LDA": -2.223, "one-shot HSE06": -1.888}, {"member": "4 × (H2O taken up) on each face", "r²SCAN+rVV10": -1.626, "r²SCAN": -1.485, "PBEsol": -1.349, "LDA": -1.702, "one-shot HSE06": -1.261}], "agreement": {"margin": 0.03, "all methods": {"on_each_member's_sign": {"agree": 2, "disagree": 0}, "on_each_pair's_order": {"agree": 1, "disagree": 0}}, "r²SCAN against r²SCAN+rVV10": {"on_each_member's_sign": {"agree": 2, "disagree": 0}, "on_each_pair's_order": {"agree": 1, "disagree": 0}, "mean_difference": 0.125, "mean_absolute_difference_as_percent_of_the_mean_size": 6.5, "mean_absolute_difference_in_changes_between_members_as_percent_of_their_mean_size": 5.3}, "PBEsol against r²SCAN+rVV10": {"on_each_member's_sign": {"agree": 2, "disagree": 0}, "on_each_pair's_order": {"agree": 1, "disagree": 0}, "mean_difference": 0.276, "mean_absolute_difference_as_percent_of_the_mean_size": 14.3, "mean_absolute_difference_in_changes_between_members_as_percent_of_their_mean_size": 0.3}, "LDA against r²SCAN+rVV10": {"on_each_member's_sign": {"agree": 2, "disagree": 0}, "on_each_pair's_order": {"agree": 1, "disagree": 0}, "mean_difference": -0.0355, "mean_absolute_difference_as_percent_of_the_mean_size": 2.1, "mean_absolute_difference_in_changes_between_members_as_percent_of_their_mean_size": 13.5}, "one-shot HSE06 against r²SCAN+rVV10": {"on_each_member's_sign": {"agree": 2, "disagree": 0}, "on_each_pair's_order": {"agree": 1, "disagree": 0}, "mean_difference": 0.353, "mean_absolute_difference_as_percent_of_the_mean_size": 18.3, "mean_absolute_difference_in_changes_between_members_as_percent_of_their_mean_size": 4.2}}}, {"quantity": "the mean surface stress, in N/m", "methods_and_checks": ["Single points, in VASP unless another code is named, on r²SCAN+rVV10 structures that the learned potential PET-MAD searched, at 0 K with static nuclei. One-shot HSE06 is HSE06's energy and levels on r²SCAN+rVV10's orbitals, without self-consistency. It hasn't been checked against measurements. A search with twice the effort, from another seed, found a lower form, by over 0.02 J/m², in 3 of 34 films with an ending or moved ions that keep their phase. The largest gain was 0.09 J/m², or 8% of their mean surface energy. The records give the forms so found, but a film with no such start may have missed as much."], "members": [{"member": "2 × (H2O taken up) on each face", "note": "It lies on another cut of the crystal than the one that breaks the fewest bonds, on which it ended higher or left its phase. Its cut leaves part of a rumpled layer on each face, so each of its layers here joins parts of two. Like films may lie on either cut, and a difference between them can be mainly due to that. The bare film that its change counts from lies on another cut of the crystal, so that change includes rearranging the film from one cut to the other.", "r²SCAN+rVV10": 2.66}, {"member": "4 × (H2O taken up) on each face", "r²SCAN+rVV10": -1.8}, {"member": "2 × (HF taken up) on each face", "r²SCAN+rVV10": 1.22}]}]}